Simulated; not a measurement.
{"formula": "Gd(SO4)(OH)", "space_group": "P2_1/c", "property": "surface energy and band edges", "of": {"face": "(0 0 1)", "termination": "O, with H at 0.31 Å, 2 O at 0.75 Å and S at 1.15 Å beneath it as cut"}, "method": {"name": "r²SCAN on a slab, with HSE06 for the band edges that are marked so", "program": "dft", "known_error": "Magnets with a gap are untested, and on ten faces of other crystals ionisation energies were on average 0.8 eV too low in r²SCAN and 0.4 eV off in HSE06, and up to 1.7 and 1.1 too low."}, "notes": ["The slab was started in the crystal's magnetic order, and no other was tried at the face.", "The band edges are the crystal's own, and leave out the face's states in the gap.", "The moments are sizes, for each element's outermost atoms, however deep those lie. Each is within a sphere whose radius is about 0.4 of its atom's shortest bond, so a change in that bond at the face changes the value by that alone.", "The cut isn't flat, but goes round some atoms.", "The cut breaks 14.8 Gd–O (2.38 to 2.76 Å) bonds per nm², for the two new faces together.", "The slab's atoms weren't shaken in DFT, so any distortion that orders the orbitals at the face may have been missed. In our tests with a U on six faces whose ions have a choice of orbitals, shaking lowered two surface energies, by 12 and 23%.", "The slab is bare and stoichiometric. A learned potential (PET-OMat, with Tb for Gd) chose its cut and starting positions, from which r²SCAN relaxed it, with its middle held. A reconstruction may have been missed.", "The remaining notes are on the crystal's structure and ground state.", "The gap in r²SCAN is typically 20 to 30% too narrow, by our tests.", "r²SCAN can choose the wrong magnetic order, or give one to a crystal that really has none."], "caution": "The crystal's structure or ground state is in some doubt; see the notes after the results.", "structure": {"cell": {"a": 4.413, "b": 12.254, "c": 6.953, "beta": 111.02}, "sites": [["Gd", "4e", 0.1639, 0.0618, 0.3014], ["H", "4e", 0.2128, 0.6541, -0.0206], ["S", "4e", 0.4119, 0.1475, 0.8917], ["O", "4e", 0.1982, 0.0687, 0.9511], ["O", "4e", 0.2353, 0.2503, 0.8268], ["O", "4e", 0.235, 0.5826, 0.0432], ["O", "4e", 0.2917, 0.6661, 0.431], ["O", "4e", 0.4808, 0.0991, 0.7176]], "relaxed_in": "r²SCAN", "starting_structure": "a measured one from the Crystallography Open Database", "slab": {"atoms": 96, "thickness_A": 19.5, "surface_cell": {"a": 4.41, "b": 12.25, "gamma": 90.0}}}, "values": {"surface_energy_J_per_m2": 0.68, "ionisation_energy_eV": 8.32, "electron_affinity_eV": 3.61, "ionisation_energy_hse06_eV": 9.2, "electron_affinity_hse06_eV": 1.71, "gap_at_face_eV": 3.83, "filled_surface_states_above_valence_top_eV": 0.69, "empty_surface_states_below_conduction_bottom_eV": 0.18, "tensile_surface_stress_averaged_over_directions_N_per_m": 1.6, "outer_atoms_move_out_from_slab_middle_A": {"O": -0.05}, "moment_within_spheres_of_topmost_atoms_μB": {"Gd": 6.88}, "their_moment_within_spheres_in_the_crystal_μB": {"Gd": 6.88}}, "ground_state": {"method": "r²SCAN", "program": "dft", "energy_above_hull_meV_per_atom": 0, "magnetic_order": "antiferromagnetic", "kind_of_order_is_decided_in_this_method": false}, "notes_on_the_results": {"notes": ["The remaining notes are on the crystal's structure and ground state.", "The magnetic order is undecided, since the lowest states are too close to rank with confidence."]}, "run_times": {"this_property": ["The learned potential PET-OMat, first guess at the structure, which DFT may not use (32 atoms): 15 s on 4 vCPUs (AMD EPYC).", "The learned potential PET-OMat, screening and relaxations of candidate slabs, 4 runs: from 4.5 min (at most 96 atoms, 1 face) to 21 min (at most 200 atoms, 6 faces) on 16 vCPUs (AMD EPYC), summing to 47 min.", "r²SCAN relaxation in a fixed cell, 6 runs (spin-polarised, cell with vacuum): from 2.0 min (64 atoms, 8 k-points, 8 steps) to 13 min (160 atoms, 6 k-points, 8 steps) on 16 vCPUs, summing to 28 min.", "r²SCAN single point, 12 runs (spin-polarised): from 20 s (32 atoms, 36 k-points) to 5.2 min (192 atoms, 6 k-points, cell with vacuum) on 16 vCPUs, summing to 20 min.", "r²SCAN single point with band energies, 4 runs (spin-polarised): from 16 s (32 atoms, 20 k-points, bands at 1 k-point) to 20 min (192 atoms, 6 k-points, bands at 12 k-points, cell with vacuum) on 16 vCPUs, summing to 35 min.", "r²SCAN single point with band energies (32 atoms, 18 k-points, bands at 1 k-point, spin-polarised): 32 s on 4 vCPUs (AMD EPYC).", "HSE06 single point with band energies (32 atoms, 18 k-points, bands at 7 k-points, spin-polarised): 78 s on 16 vCPUs (AMD EPYC).", "HSE06 single point, 3 runs (spin-polarised, cell with vacuum): from 1.9 min (96 atoms, 2 k-points) to 13 min (128 atoms, 2 k-points) on 16 vCPUs, summing to 17 min.", "Together these used 40 vCPU-hours.", "These runs were for 3 cuts of its faces together."]}}